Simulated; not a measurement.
{"material": "amorphous In₅₇Mg₃₀Al₁₃ oxide", "nominal_atomic_percent": {"Al": 5.53, "In": 24.26, "Mg": 12.77, "O": 57.45}, "how_its_cells_were_made": "The learned potential PET-MAD-S 1.6 cooled 6 melts of about 101 atoms (starting temperature 3000 to 3400 K) at 65 to 75 K/ps, with its pressure corrected to DFT's, to 45% of their starting temperature, and then to 300 K in a few ps. VASP, in r²SCAN+rVV10 without spin, then relaxed each glass's atoms and volume at 0 K. Springs kept the hot anions from pairing. So fast a quench leaves more disorder than a real glass has, and the composition may really crystallise or unmix.", "cells": 6, "density": {"method": "The volume that VASP's r²SCAN+rVV10 gave after the learned potential's quench.", "known_error": "It was 4% from the measured density (root mean square) in 45 oxide glasses and dense films.", "g_per_cm3": 5.51}, "thermal_conductivity": {"method": "Calculated by the harmonic theory of Allen and Feldman, in r²SCAN+rVV10 without spin, by our plane-wave PAW DFT code. That relaxed each cell's atoms again at its volume, to 0.003 eV/Å, and found its force constants by perturbation theory, at 500 eV and Γ. They were interpolated to 4×4×4 wavevectors, with the long-ranged forces of the Born charges. A mode's diffusivity sums its couplings to the others by the heat flux, and we gave that sum's delta function a Gaussian's standard deviation of 1.1 to 1.2 meV, which is four spacings of the lower half of the modes. The modes have Bose–Einstein statistics, and the structure is frozen at every temperature. Anharmonicity, the long free paths of sound waves, any electrons' heat and a film's interfaces are left out.", "known_error": "It usually reads low, and it failed its check on films. For about 55 bulk oxide glasses at room temperature, it gave a median 0.8 of the measured value, and 0.65 to 1.1 for eight in ten. About a quarter of those were measured as diffusivities, which we multiplied by our own heat capacities. For 19 oxide and nitride films the median was 0.8 too, but that range was 0.5 to 1.6, and it predicted the changes between one laboratory's films no better than assuming none. In–Zn and In–Ga–Zn oxides read 0.45 to 0.75, and no oxide of Hf or Zr could be checked. Other temperatures are nearly unchecked, and the cold values can be much lower still, as Si₃N₄'s was at 100 K.", "numerical_tests": "In tests on three to fourteen oxide cells each, other k-points, a higher cutoff or HSE06 moved the value at 300 K by under 2%. Twice the atoms moved Al₂O₃'s by 2%, and SiO₂'s by −1 ± 8%. VASP's force constants, with our own sum, agreed within 3% in two cells.", "at_300_k_w_per_m_k": 0.81, "its_standard_error_over_the_cells": 0.01, "by_cell_at_300_k_w_per_m_k": {"1": 0.773, "2": 0.858, "3": 0.795, "4": 0.847, "5": 0.799, "6": 0.791}, "thermal_diffusivity_at_300_k_mm2_per_s": 0.322, "by_temperature_w_per_m_k": {"100 K": 0.408, "150 K": 0.565, "200 K": 0.678, "250 K": 0.756, "300 K": 0.81, "400 K": 0.876, "500 K": 0.911, "600 K": 0.931}}, "minimum_thermal_conductivity": {"method": "Cahill and Pohl's formula, for comparison, with the speeds of sound from Voigt's averages of VASP's r²SCAN+rVV10 elastic constants. For those a learned potential proposed how the ions follow a strain.", "known_error": "For about 75 oxides and nitrides, the value at 300 K was a median 1.0 times the measured one, and 0.7 to 1.6 for eight in ten. Such cells' Young's moduli average about a fifth under the measured ones, so the speeds are probably a tenth low.", "longitudinal_and_transverse_speeds_km_per_s": [5.5, 2.85], "at_300_k_w_per_m_k": 1.0, "at_high_temperature_w_per_m_k": 1.2}, "thermodynamics": {"method": "Our harmonic sums over the same r²SCAN+rVV10 modes of our DFT code, at constant volume.", "known_error": "They weren't checked against measurements. They leave out anharmonicity, expansion, the glass transition and the configurational entropy.", "heat_capacity_j_per_g_k": {"100 K": 0.183, "150 K": 0.281, "200 K": 0.358, "250 K": 0.415, "300 K": 0.456, "400 K": 0.508, "500 K": 0.536, "600 K": 0.554}, "vibrational_entropy_at_300_k_j_per_k_and_mole_of_atoms": 19.7, "zero_point_energy_mev_per_atom": 67.1}, "vibrations": {"method": "Our sums over the same harmonic r²SCAN+rVV10 modes and Allen–Feldman diffusivities of our DFT code, with the cells pooled. A participation ratio is 1 where all atoms share a mode's energy equally.", "known_error": "They weren't checked against measurements. In four cells of various glasses, VASP's wavenumbers agreed within about 5 cm⁻¹ (root mean square). So small a cell describes the lowest band poorly, and overstates a localised mode's participation ratio.", "columns": ["per cent of the modes", "their mean diffusivity in mm²/s", "per cent of the conductivity at 300 K", "their mean participation ratio at Γ", "per cent of the infrared intensity at Γ, by the Born charges of every cell"], "by_wavenumber_per_cm": {"0 to 50": [1.4, 1.001, 5.5, 0.13, 0.3], "50 to 100": [7.3, 0.512, 15.0, 0.23, 1.0], "100 to 150": [9.9, 0.398, 15.6, 0.26, 1.8], "150 to 200": [8.7, 0.347, 11.6, 0.34, 3.6], "200 to 250": [7.1, 0.292, 7.7, 0.38, 4.7], "250 to 300": [7.6, 0.275, 7.4, 0.37, 6.6], "300 to 350": [8.2, 0.284, 7.8, 0.37, 9.4], "350 to 400": [8.3, 0.293, 7.6, 0.37, 12.2], "400 to 450": [7.8, 0.283, 6.5, 0.36, 14.1], "450 to 500": [7.1, 0.266, 5.1, 0.32, 13.9], "500 to 550": [6.6, 0.243, 4.0, 0.29, 8.3], "550 to 600": [6.4, 0.206, 2.9, 0.24, 7.1], "600 to 650": [4.9, 0.179, 1.8, 0.17, 4.6], "650 to 700": [3.5, 0.141, 0.9, 0.12, 3.6], "700 to 750": [2.0, 0.092, 0.3, 0.07, 2.5], "750 to 800": [1.6, 0.089, 0.2, 0.06, 2.9], "800 to 850": [1.1, 0.06, 0.1, 0.04, 2.5], "850 to 900": [0.4, 0.028, 0.0, 0.03, 0.8], "900 to 950": [0.1, 0.024, 0.0, 0.02, 0.3]}}, "dielectric_response": {"method": "Perturbation theory in r²SCAN+rVV10 by our DFT code, on a shifted 2×2×2 mesh, with the ions' part from the harmonic modes at Γ. One soft mode can dominate that part in a cell, so these are medians over every cell.", "known_error": "These weren't themselves checked against measurements. In 356 oxide cells both constants were a median 2% above those of a method in VASP, whose static constant erred by about 25% against measured oxides. That one was 1.6 to 1.8 times too high for five of nine films with much La or Zr, and only 0.4 to 0.6 of the four highest measured constants, those of Nb₂O₅, SrTa₂O₆, LaLuO₃ and a bismuth borate.", "electronic_dielectric_constant": 3.82, "static_dielectric_constant": 13.2, "mean_born_charges_e": {"Al": 2.69, "In": 3.14, "Mg": 2.05, "O": -2.03}}, "run_times": ["r²SCAN+rVV10 relaxation, perturbation theory with a field and Allen–Feldman sums in our DFT code, 6 runs (99 to 101 atoms): 519 to 734 s each on 16 vCPUs (AMD EPYC)."]}